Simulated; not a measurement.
{"formula": "KS2F9", "space_group": "P-1", "property": "relaxed structure and formation energy", "method": {"name": "r²SCAN+rVV10", "program": "dft", "known_error": "On layered crystals in our tests, it missed measured formation enthalpies by 0.08 eV per atom and volumes by 1.9% on average; but in 131 F-rich crystals, r²SCAN+rVV10, mostly without a U, made every volume smaller than the measured one, by 6% on average. Its competing phases and elements may have used any of our builds. Put on one zero, their energies agreed within 0.13 meV per atom in nine of ten, but about one magnetic run in fifty ended in another state."}, "notes": ["The hull is built from a list of measured and predicted phases of these elements, in the same method. Most of those were relaxed by a learned potential and then loosely by DFT, which in a few left the potential's cell as it was.", "A label such as S1 counts that element's sites, in the structure's order.", "The formation energy is relative to bcc K, orthorhombic S₈ and F₂ molecules.", "Our list of phases has no other structure of this formula, so none was compared.", "The gap of a halide in r²SCAN+rVV10 is typically 25 to 35% too narrow, by our tests."], "values": {"formation_energy_eV_per_atom": -1.988, "energy_above_hull_meV_per_atom": 41, "cohesive_energy_eV_per_atom": 3.24, "band_gap_eV": 4.28, "gap_is_direct": false, "least_direct_gap_eV": 4.3, "density_g_per_cm3": 2.69, "volume_Å3_per_atom": 14.12, "magnetic_order": "none", "dimensions_of_bonding": 2, "is_polar": false, "nearest_neighbours_Å": {"S–F": 1.57, "K–F": 2.62}, "neighbours": {"K": "12 F at 2.62 to 3.05 Å", "S1": "5 F at 1.60 to 1.93 Å", "S2": "4 F (2 at 1.57, 1 at 1.63 and 1 at 1.77 Å)", "F1 and F7": "1 S at 1.63 to 1.64 Å", "F2 and F6": "1 S at 1.70 to 1.79 Å and 1 K at 2.68 to 2.75 Å", "F3 and F4": "1 S at 1.60 to 1.77 Å and 2 K at 2.79 to 2.97 Å", "F5": "1 S at 1.93 Å and 3 K (1 at 2.62, 1 at 2.67 and 1 at 2.83 Å)", "F8": "1 S at 1.57 Å and 2 K at 3.03 and 3.05 Å", "F9": "1 S at 1.57 Å and 1 K at 2.94 Å"}, "lowest_mixture_of_other_formulas": [{"formula": "KSF5", "space_group": "Pnma", "share_of_atoms": 0.583, "formation_energy_eV_per_atom": -2.172, "structure_is_by_analogy": true}, {"formula": "SF6", "space_group": "C2/m", "share_of_atoms": 0.389, "formation_energy_eV_per_atom": -1.961, "structure_is_from": "the Materials Project"}, {"formula": "S", "share_of_atoms": 0.028}], "energy_above_that_mixture_meV_per_atom": 41}, "structure": {"cell": {"a": 4.531, "b": 8.598, "c": 9.248, "alpha": 107.42, "beta": 90.85, "gamma": 98.88}, "sites": [["K", "2i", 0.1774, 0.2942, 0.0276], ["S", "2i", 0.1008, 0.4039, 0.6897], ["S", "2i", 0.4045, 0.9508, 0.7163], ["F", "2i", 0.1036, 0.724, 0.4584], ["F", "2i", 0.0729, 0.4398, 0.3257], ["F", "2i", 0.1654, 0.6331, 0.2073], ["F", "2i", 0.1445, 0.9397, 0.8546], ["F", "2i", 0.2792, 0.5442, 0.8846], ["F", "2i", 0.2282, 0.2322, 0.7282], ["F", "2i", 0.3151, 0.0378, 0.3908], ["F", "2i", 0.3945, 0.919, 0.1473], ["F", "2i", 0.4947, 0.7897, 0.7367]], "relaxed_in": "r²SCAN+rVV10", "before_relaxation": {"source": "a guess, made by putting other elements into another crystal's structure, and relaxing or resizing it with learned potentials", "space_group": "P-1", "cell": {"a": 4.801, "b": 9.223, "c": 9.483, "alpha": 108.96, "beta": 94.09, "gamma": 96.96}, "sites": [["K", "2i", 0.2205, 0.3206, 0.043], ["S", "2i", 0.1027, 0.3977, 0.6962], ["S", "2i", 0.4037, 0.9744, 0.7282], ["F", "2i", 0.058, 0.7314, 0.4584], ["F", "2i", 0.0809, 0.4651, 0.3322], ["F", "2i", 0.1531, 0.6431, 0.2179], ["F", "2i", 0.1675, 0.9866, 0.8595], ["F", "2i", 0.2466, 0.5446, 0.8986], ["F", "2i", 0.2518, 0.2505, 0.7463], ["F", "2i", 0.3378, 0.0378, 0.3784], ["F", "2i", 0.3882, 0.9018, 0.1406], ["F", "2i", 0.479, 0.8255, 0.7603]]}}, "notes_on_the_results": {"notes": ["DFT reaches this structure both by itself and after a learned potential has taken the relaxation's first steps. No distortion of lower symmetry was looked for, except any that an order of spins or orbitals brings, so the crystal may be unstable against one.", "The strongest bonds, judged by their lengths, form layers, and the shortest contact between those is S–F at 2.77 Å.", "No moments survive from a start with parallel spins.", "The band gap is indirect, from the zone-boundary point k = (0.5, −0.5, 0) to a point near k = (0.37, 0.2, −0.37). The least direct gap lies at a point near k = (0.46, −0.64, 0.16). Here k is in the reciprocal axes of the conventional cell."]}, "run_times": {"relaxation_and_ground_state": ["The learned potential PET-MAD, first guess at the structure, which DFT may not use (24 atoms): 20 s on 4 vCPUs (AMD EPYC).", "r²SCAN+rVV10 single point, 2 runs (24 atoms, spin-polarised): 10 s (36 k-points) and 16 s (30 k-points) on 16 vCPUs (Intel Xeon).", "r²SCAN+rVV10 relaxation, 4 runs (24 atoms): from 5 s (20 k-points, 2 steps) to 29 s (36 k-points, 15 steps) on 16 vCPUs (Intel Xeon), summing to 79 s.", "r²SCAN+rVV10 single point with band energies, 2 runs (24 atoms, 36 k-points): 12 s (bands at 47 k-points) and 21 s (bands at 138 k-points) on 16 vCPUs (Intel Xeon).", "Together these used 38 vCPU-minutes."]}}